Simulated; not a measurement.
{"film": "amorphous In–Ga–Zn oxide (In:Ga:Zn = 5:1:6)", "defect": "one added O", "series": "Added O atoms in amorphous In–Ga–Zn oxide (In:Ga:Zn = 5:1:6), from site to site", "method": "Plane-wave PAW DFT in our DFT code, at the one k-point (¼, ¼, ¼) and at the film's own fixed lattice. r²SCAN found the structures, with the middle of a smooth cutoff at 330 eV in the searches and then at 540 eV. HSE06, DD-PBE0 and HISS are single points at those structures, at 510 eV. DD-PBE0 has 1/ε∞ = 0.256 of exact exchange, by the film's calculated ε∞, and HISS is a double range-separated hybrid. An even number of electrons was relaxed without spin, and then tested for a lower magnetic state in r²SCAN, but in the hybrids only at a peroxide's saddles with a narrow gap. \"HSE06, relaxed\" is no single point, but has each structure converged again in HSE06. At each charge DFT relaxed starting structures about the site. Where a first round of those gave a form of the wanted sort, with an even number of electrons, a learned potential proposed more. The lowest form of that sort was taken, which needn't be the lowest in the cell. Where hops were searched, it then settled, step by step, into any lower minimum that it reaches with its charge kept, either over less than 0.2 eV or, if that minimum is no hop away, by a way no higher than its lowest hop. The film wasn't annealed about it. At −2 the added O is an oxide ion like the rest, and is taken to be the one that is left over when all O are matched to the perfect film's sites by the least movement. At 0 two O are bonded, as a peroxide. The first starts lay within about 3.5 Å of the chosen O, and were followed wherever they relaxed to. The charge −1, which has one hole within 4.2 Å of the added O, was searched from their forms. A single hole counts as trapped if two atoms have at least 0.45 of its spin in r²SCAN, by Hirshfeld's moments. r²SCAN tends to spread a hole, and to distort the film too little about it. It may find none where a hybrid would, and the hybrids' single points may bind one too weakly. That, or a missed form, would make the correlation energy U too low. So a hole was also relaxed in HSE06 directly, with the metals pushed back from one O near the defect, and the spin set there. It began from r²SCAN's lowest minimum, or from the form with no hole, and r²SCAN's starts may include its result. In \"HSE06, relaxed\", levels and comparisons between sites take the lower of the two forms, unless that hole went over 4.2 Å away. Where it's over 0.1 eV the lower, those comparisons leave out the other methods' values that involve this charge, as a film's means always do. They leave out those values in every method where HSE06's hole didn't stay at the defect, and r²SCAN's lies over 0.2 eV above one that spread or went elsewhere. A formation energy has the Fermi level at the same method's conduction edge, counts O from ½O₂ at rest, and has Kumagai and Oba's correction for a charge's images. A level (q/q′) is the Fermi level at which those charges' lowest forms tie. Unless they say otherwise, levels are counted from the same method's conduction edge in the perfect cell, with its atoms at rest, so a positive one is in the band. The valence edge is that cell's highest filled level, and a level under it means that the holes would rather be in the band. Two charges' forms may lie at different places, and what is calculated from both then includes the energy of that move. The edges are from a 2×2×2 mesh through Γ. Electrons that spread over more than a quarter of the atoms are the band's, and give no value. Atoms' charges and spins, lengths and harmonic wavenumbers are r²SCAN's, the last with all but the defect's own atoms held. A free energy adds the ideal gases, those atoms' modes and an O₂'s spin states, less the chosen O's three modes for each O of the film that those atoms include or replace, and no other change in the film's vibrations or edges. To see whether the glass itself had relaxed, each of r²SCAN's forms was undone and relaxed, which can miss a gain. A form one hop away wasn't, and may include one. It's the end of a hop that was recorded, and others may end lower. In, Ga and Zn count as bonded to O, F or N within 2.65, 2.35 and 2.5 Å, and to Cl within 0.35 more. Two anions are bonded within 2.1 Å, or 2.3 with Cl. A metal's count of O leaves out an added O₂. Its bond to O is broken or made if it passes that length by 0.15 Å on both sides. Coordinates are in Å from the middle of the defect's anions, or from the O that has most of a lone hole, as are a form's distances to the chosen site and to other forms. The film's change leaves out any atom that is added or taken out, with its bonds.", "film's_making": "The film is modelled by 7 cubic, periodic and stoichiometric cells of 162 atoms, with no surface and no hydrogen of their own. A learned potential cooled each from a melt, at 10 K/ps from 1,900 to 700 K, at no pressure. 1 more of this film's cells was dropped for beginning to crystallise. r²SCAN relaxed the cells to zero pressure, though a cube keeps a shear stress of about 1 GPa, and aged them: it put a vacancy (neutral, and +2) or a proton at each O, or a hydride beside each metal atom, relaxed, undid that and relaxed again, and kept any form that was over 0.04 eV lower with no O–O or metal–metal bond. A wider search can still find lower ones. A sputtered or ALD film isn't made so, and its structure may differ.", "known_errors": "At 30 sites of ten such defects in three compositions, r²SCAN's search was repeated with up to twice the starts and other random shakes. Of their 55 forms, 51 kept their energy within 0.05 eV. The other four differed by 0.3 to 0.5 eV (20 to 35% of r²SCAN's mean gap), two each way, so a search can miss a lower form. In cells four times as large, relaxed again in r²SCAN at the lower cutoff and with no new search, 55 formation energies moved by 0.13 eV, and 39 levels by 0.12 (root mean squares; both about 9% of that gap). Those of charged added O, of two holes and of two trapped electrons moved by up to 0.5. At the same structures, 16 r²SCAN levels differed in VASP by 0.04 eV, and 47 formation energies by 0.08 (root mean squares; 3 and 6% of that gap). From each method's conduction edge, 27 two-electron levels of added O, and of N, F or Cl in an O's place, lay on average 0.60 eV higher in r²SCAN than in the RPA with G₀W₀'s edge, and 0.42 higher in HSE06 (20 and 14% of G₀W₀'s gap). DD-PBE0's and HISS's differed from the RPA's by 2 and 4% of it (root mean squares).", "lab_check": "No energy or level of this defect in an amorphous film was compared with a measurement, so those and their trends with composition are unchecked. We found no sound measured energy of a peroxide of In, Ga or Zn. In crystals, the enthalpies of making Li₂O₂, SrO₂ and BaO₂ from their metals' oxides and O₂ were compared with measured ones, at 298 K and with r²SCAN's harmonic modes. HSE06's were too high by 0.29 eV for each added O (a root mean square; 49% of their size), which misses our bar of 0.2 eV, DD-PBE0's by 49%, HISS's by 41% and r²SCAN's by 27%. HSE06's changes between metals were off by 17% of the measured changes, within our bar of 50%. HSE06's gap of amorphous InGaZnO₄ is 21% under measured ones, and DD-PBE0's and HISS's are 8 to 9% over.", "cell": {"atoms": "In30 Ga6 Zn36 O90", "side_Å": 12.75, "film's_density_g/cm³": 6.14}, "site": "cell 4, site 81, an O that was chosen at random, apart from its cell's others", "cell's_gap_eV": {"r²SCAN": 1.13, "HSE06": 2.22, "DD-PBE0": 2.97, "HISS": 3.11, "HSE06, relaxed": 2.28}, "calculated_static_permittivity_in_the_correction": 13.6, "charges": [{"charge": "0", "starting_structures": "57", "it_is": "a peroxide ion", "bonds": ["O–O at 1.494 Å"], "its_anions": [{"atom": "O", "its_metals_(and_how_many_O_each_has)": "Zn at 2.04 Å (4 O), In at 2.22 Å (5 O)", "Bader_charge_e": -0.73}, {"atom": "O", "its_metals_(and_how_many_O_each_has)": "In at 2.36 Å (6 O), In at 2.44 Å (6 O), In at 2.47 Å (6 O)", "Bader_charge_e": -0.72}], "from_the_chosen_site_Å": 1.23, "film's_change": {"furthest_move": "O by 0.57 Å", "move_over_0.5_Å": "1 O", "bonds_broken": "1 In–O and 1 Zn–O"}, "atoms_within_3.5_Å_xyz": "O 0.44 0.34 0.50; O -0.44 -0.34 -0.50; Zn -0.90 0.38 2.04; In 1.85 -0.96 1.60; O -0.23 2.33 -1.35; In 1.45 1.26 -2.00; In -1.76 1.01 -1.90; O 0.18 -2.16 1.91; In -2.21 -1.96 -0.04; O -2.55 -0.50 1.43; In 0.13 -1.82 -2.39; O 2.06 -0.83 -2.05; Zn -0.38 2.96 0.54; O -0.14 0.22 -3.22; O -2.71 -0.83 -1.82; O -1.60 2.29 1.91; O -0.91 -3.06 -1.12", "its_own_atoms'_wavenumbers_cm⁻¹": [834, 417, 348, 327, 284, 225], "formation_energy_eV": {"r²SCAN": 0.54, "HSE06": 0.82, "DD-PBE0": 0.81, "HISS": 0.77, "HSE06, relaxed": 0.79}, "to_add_for_a_free_energy_eV": {"against": "0.2 bar of O₂"}}, {"charge": "−1", "starting_structures": "9, of which 7 spread the hole over many atoms", "its_anions": [{"atom": "O", "its_metals_(and_how_many_O_each_has)": "Ga at 2.00 Å (5 O), Zn at 2.15 Å (5 O), In at 2.29 Å (6 O)", "Bader_charge_e": -0.93, "spin": 0.62}], "atoms_with_at_least_0.1_of_the_hole's_spin": [{"atom": "O", "its_metals_(and_how_many_O_each_has)": "Ga at 2.00 Å (5 O), Zn at 2.15 Å (5 O), In at 2.29 Å (6 O)", "Bader_charge_e": -0.93, "spin": 0.62, "is_the_defect's_own_atom": true}, {"atom": "O", "its_metals_(and_how_many_O_each_has)": "Zn at 1.97 Å (5 O), Zn at 2.00 Å (5 O), Zn at 2.17 Å (5 O), In at 2.19 Å (6 O)", "Bader_charge_e": -1.21, "spin": 0.16, "from_the_first_Å": 2.71, "is_the_defect's_own_atom": false}], "from_the_chosen_site_Å": 4.78, "film's_change": {"furthest_move": "O by 0.93 Å", "move_over_0.5_Å": "2 O, 1 Zn and 1 In", "bonds_broken": "2 In–O and 1 Zn–O", "bonds_made": "1 In–O and 1 Zn–O"}, "atoms_within_3.5_Å_xyz": "O 0.00 0.00 0.00; Ga -0.83 -0.37 -1.78; Zn -0.83 -1.82 0.78; In -0.35 2.26 -0.06; O -1.70 1.41 -1.43; O -0.97 -2.18 -1.18; O 1.64 1.87 -0.98; O -2.44 -0.70 0.95; Zn 2.23 1.36 0.78; O 0.91 -2.79 0.96; O 0.61 -0.31 -3.03; O -1.83 2.06 1.56; O 0.94 2.68 1.55; O 2.70 -0.16 1.81; O 2.88 -1.09 -1.13; Zn -3.11 1.16 0.08; O -0.36 0.27 3.41; In 2.75 -1.95 0.74", "formation_energy_eV": {"r²SCAN": 0.28, "HSE06": 0.54, "DD-PBE0": 0.21, "HISS": 0.05, "HSE06, relaxed": 0.46}, "of_which_the_images'_correction_in_r²SCAN_eV": 0.11, "the_hole_as_it_relaxed_in_HSE06_directly,_with_that_method's_lengths_and_spins": {"its_anions": [{"atom": "O", "its_metals_(and_how_many_O_each_has)": "Ga at 2.03 Å (5 O), In at 2.29 Å (6 O), Zn at 2.33 Å (5 O)", "spin": 0.82}], "atoms_with_at_least_0.1_of_the_hole's_spin": [{"atom": "O", "its_metals_(and_how_many_O_each_has)": "Ga at 2.03 Å (5 O), In at 2.29 Å (6 O), Zn at 2.33 Å (5 O)", "spin": 0.82, "is_the_defect's_own_atom": true}], "from_the_chosen_site_Å": 4.78, "from_the_other_charges'_forms_Å": {"0": 5.8, "−2": 0.3}, "film's_change": {"furthest_move": "O by 0.89 Å", "move_over_0.5_Å": "2 O, 1 In and 1 Zn", "bonds_broken": "2 In–O and 1 Zn–O", "bonds_made": "1 In–O and 1 Zn–O"}, "formation_energy_eV": {"HSE06, relaxed": 0.46}}}, {"charge": "−2", "starting_structures": "39", "it_is": "an oxide ion", "its_anions": [{"atom": "O", "its_metals_(and_how_many_O_each_has)": "Ga at 1.92 Å (5 O), Zn at 1.98 Å (4 O), In at 2.16 Å (6 O)", "Bader_charge_e": -1.3}], "from_the_chosen_site_Å": 4.97, "film's_change": {"furthest_move": "Zn by 1.08 Å", "move_over_0.5_Å": "1 Zn, 3 O and 1 In", "bonds_broken": "1 In–O and 2 Zn–O", "bonds_made": "1 In–O and 1 Zn–O"}, "atoms_within_3.5_Å_xyz": "O 0.00 0.00 0.00; Ga -0.96 -0.43 -1.61; Zn -0.84 -1.56 0.87; In -0.45 2.11 0.07; Zn 2.06 1.21 0.93; O -1.89 1.34 -1.26; O 1.68 1.91 -0.82; O -1.03 -2.29 -1.02; O 0.44 -0.40 -2.91; O -2.62 -0.79 1.16; O 2.70 -1.29 -0.94; O 0.61 -2.84 1.25; In 2.32 0.50 -2.12; O 0.80 2.60 1.71; O 2.55 -0.31 1.98; O -1.94 1.97 1.77; Zn -3.24 1.03 0.26; In 2.53 -2.15 0.93", "its_own_atoms'_wavenumbers_cm⁻¹": [540, 446, 338], "formation_energy_eV": {"r²SCAN": -0.62, "HSE06": -0.72, "DD-PBE0": -1.38, "HISS": -1.58, "HSE06, relaxed": -0.81}, "of_which_the_images'_correction_in_r²SCAN_eV": 0.39, "to_add_for_a_free_energy_eV": {"against": "0.2 bar of O₂", "100 °C": 0.39}}], "between_the_charges'_forms_in_r²SCAN_Å": {"0 and −1": 5.8, "0 and −2": 6.0, "−1 and −2": 0.3}, "levels_from_the_conduction_edge_eV": {"(0/−2)": {"r²SCAN": -0.58, "HSE06": -0.77, "DD-PBE0": -1.09, "HISS": -1.17, "HSE06, relaxed": -0.8}, "(0/−1)": {"r²SCAN": -0.27, "HSE06": -0.28, "DD-PBE0": -0.6, "HISS": -0.72, "HSE06, relaxed": -0.33}, "(−1/−2)": {"r²SCAN": -0.9, "HSE06": -1.26, "DD-PBE0": -1.58, "HISS": -1.63, "HSE06, relaxed": -1.28}}, "those_levels_over_the_valence_edge_eV": {"(0/−2)": {"r²SCAN": 0.55, "HSE06": 1.45, "DD-PBE0": 1.88, "HISS": 1.94, "HSE06, relaxed": 1.48}, "(0/−1)": {"r²SCAN": 0.86, "HSE06": 1.94, "DD-PBE0": 2.37, "HISS": 2.4, "HSE06, relaxed": 1.95}, "(−1/−2)": {"r²SCAN": 0.23, "HSE06": 0.97, "DD-PBE0": 1.39, "HISS": 1.49, "HSE06, relaxed": 1.0}}, "correlation_energy_U,_the_second_electron's_level_less_the_first's_eV": {"r²SCAN": -0.63, "HSE06": -0.98, "DD-PBE0": -0.98, "HISS": -0.91, "HSE06, relaxed": -0.95}, "stablest_of_these_charges_at_the_conduction_edge,_before_any_hop": {"r²SCAN": "−2", "HSE06": "−2", "DD-PBE0": "−2", "HISS": "−2", "HSE06, relaxed": "−2"}, "those_methods_agree_on_it": true, "notes": ["At charge −1, the film doesn't go back once the defect is undone, but in r²SCAN stays 0.18 eV over where it began.", "At charge −2, the film doesn't go back once the defect is undone, but in r²SCAN stays 0.18 eV over where it began."], "note_on_the_runs": "A run of rough relaxations has up to four, with the time of all and the steps of the longest.", "run_times": ["rough r²SCAN relaxations of a search, in our DFT code, 40 runs (162 to 163 atoms): 103 to 1,223 s each on 4 vCPUs (AMD EPYC, Intel Xeon).", "relaxations with a learned potential, and not DFT, 2 runs (163 atoms): 5 to 8 s each on one shared H100.", "r²SCAN relaxation and single point, in our DFT code, 6 runs (162 to 163 atoms): 183 to 530 s each on 8 vCPUs (AMD EPYC, Intel Xeon).", "single points in HSE06, DD-PBE0, HISS, with the search for lower states, in our DFT code, 4 runs (163 atoms): 42 to 150 s each on one H100.", "HSE06 relaxation and single point, in our DFT code, 5 runs (163 atoms): 25 to 66 s each on one H100.", "r²SCAN force constants by finite differences, in our DFT code, 3 runs (162 to 163 atoms): 148 to 527 s each on 8 vCPUs (AMD EPYC, Intel Xeon).", "the molecule O₂ in each method, in our DFT code (2 atoms): 66 s on one H200.", "rough r²SCAN relaxations of a search, in our DFT code (162 atoms): 12 s on one H200.", "r²SCAN relaxation and single point, in our DFT code (162 atoms): 12 s on one H200.", "single points in HSE06, DD-PBE0, HISS, with the search for lower states, in our DFT code (162 atoms): 39 s on one H200.", "HSE06 relaxation and single point, in our DFT code (162 atoms): 19 s on one H200.", "single points in r²SCAN, HSE06, DD-PBE0, HISS, with the search for lower states, in our DFT code (162 atoms): 144 s on one H200.", "single points in HSE06, with the search for lower states, in our DFT code (162 atoms): 42 s on one H200."]}